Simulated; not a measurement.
{"formula": "NiPt3O8", "space_group": "R-3m", "property": "effective masses", "method": {"name": "r²SCAN+rVV10 without spin–orbit coupling or phonons, as the bare bands' conductivity masses, averaged over each edge's carriers at 300 K", "program": "The DFT code and BoltzTraP2 26.3.1"}, "notes": ["A carrier's mass is the harmonic mean over directions.", "The distance to the next band is the least at one k-point, among the states within 0.1 eV of the edge.", "Spin–orbit coupling on its heavy atoms can change the masses markedly.", "Coordinates of k are in the reciprocal axes of the conventional cell."], "caution": "Some of these results are doubtful; see the notes after them.", "values": {"electron_mass_mₑ": 3.1, "electron_masses_by_direction_mₑ": {"in the ab plane": 3.3, "along c": 2.7}, "electron_density_of_states_mass_mₑ": 7.7, "effective_density_of_conduction_states_at_300_K_per_cm3": 5.3e+20, "conduction_bottom_at": "zone-boundary point k = (0, 0.5, 1)", "distance_to_the_next_conduction_band_eV": 0.2, "hole_mass_mₑ": 4.9, "hole_masses_by_direction_mₑ": {"in the ab plane": 3.7, "along c": 13}, "hole_density_of_states_mass_mₑ": 15, "effective_density_of_valence_states_at_300_K_per_cm3": 1.5e+21, "valence_top_at": "zone-boundary point k = (0, 0.5, 1)", "distance_to_the_next_valence_band_eV": 0.22}, "structure": {"cell": {"a": 6.069, "c": 12.783}, "sites": [["Ni", "3a", 0, 0, 0], ["Pt", "9e", 0.5, 0, 0], ["O", "6c", 0, 0, 0.2568], ["O", "18h", 0.1748, 0.8252, 0.5941]], "relaxed_in": "r²SCAN+rVV10", "starting_structure": "a calculated one from the Alexandria database"}, "ground_state": {"method": "r²SCAN+rVV10", "program": "dft", "energy_above_hull_meV_per_atom": 84, "magnetic_order": "none"}, "notes_on_the_results": {"notes": ["The gap of these bands, 0.83 eV, is well under HSE06's with spin–orbit coupling, 1.86, but HSE06 can overstate the gaps of such compounds, so either may be the nearer.", "The remaining notes are on the crystal's structure and ground state.", "In our tests on compounds of Rh, Ir, Pd, Pt or Au with oxygen or a halogen, so narrow a gap in r²SCAN+rVV10 was typically 45 to 65% narrower than HSE06's, which may itself be too wide."], "on_the_method": {"known_error": "We have no test on bands as narrow as its electrons' and holes', whose masses depend strongly on the functional, and whose real carriers often hop as small polarons."}}, "run_times": {"this_property": ["r²SCAN+rVV10 single point with band energies (12 atoms, 175 k-points, bands at 58 k-points): 12 s on 4 vCPUs (AMD EPYC).", "r²SCAN+rVV10 single point with band energies, 4 runs (12 atoms, 175 k-points): from 7 s (bands at 129 k-points) to 21 s (bands at 320 k-points) on 16 vCPUs (AMD EPYC), summing to 52 s.", "BoltzTraP2, band interpolation and Boltzmann transport (12 atoms, 6 bands, 441 irreducible k-points): 10 s on 4 vCPUs (AMD EPYC).", "Together these used 15 vCPU-minutes."]}}